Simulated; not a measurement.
{"formula": "Sr2CuCoN2", "space_group": "Pmmm", "property": "phonon-limited electrical resistivity", "method": {"name": "An attempt at harmonic phonons and their coupling to each spin's electrons by linear response in PBEsol, without spin–orbit coupling, and then at the Boltzmann equation with the spins held as they came out, whose result our own script scales to the converged plasma energies", "program": "dft"}, "notes": ["Magnons and disorder of the spins are left out. They add to the resistivity and mix the two spins' currents, the more so the nearer the ordering temperature is, which isn't calculated here.", "These numbers are for spins that are held in order, which can itself make directions differ. If the real crystal orders only below 300 K, or not at all, then at 300 K its current isn't polarised, and any disordered moments may scatter more than the phonons do.", "It's in PBEsol since we don't run r²SCAN's linear response on magnets.", "The remaining notes are on the crystal's structure and ground state.", "r²SCAN can give a metal moments that are too large, or that the real one lacks, and can choose the wrong order."], "caution": "Some of these results are doubtful; see the notes after them.", "structure": {"cell": {"a": 3.601, "b": 3.752, "c": 7.599}, "sites": [["Sr", "2q", 0, 0, 0.2491], ["Cu", "1f", 0.5, 0.5, 0], ["Co", "1h", 0.5, 0.5, 0.5], ["N", "1b", 0.5, 0, 0], ["N", "1g", 0, 0.5, 0.5]], "relaxed_in": "r²SCAN", "starting_structure": "a calculated one, made by putting other elements into a structure from the Materials Project or the Crystallography Open Database and relaxing it with the learned potential PET-OMat"}, "values": {"resistivity_300K_microohm_cm": null}, "ground_state": {"method": "r²SCAN", "program": "dft", "energy_above_hull_meV_per_atom": 24, "magnetic_order": "antiferromagnetic"}, "notes_on_the_results": {"notes": ["No value is given. PBEsol loses or turns 44% of its moments, so the response would be of another state than the ground state's. Either state may be the real one.", "It is a semimetal or a poor metal, with a plasma energy of 1.27 eV and 0.30 states per eV per atom in PBEsol for both spins together, whose few or slow carriers depend too much on the functional and the mesh. The run's numbers follow all the same. They may be far off.", "The DFT code relaxed the crystal again in PBEsol, starting from the ground state's magnetic order, where its volume is 3.5% smaller. The moments within its atoms' spheres are 44% below the ground state's. Linear response gave its harmonic phonons and their coupling to each spin's electrons, on a mesh that stands for a supercell 13 Å wide.", "With the spins held as they came out, the Boltzmann equation gives a perfect crystal 79.1 μΩ cm from phonons at 300 K, as the inverse of its mean conductivity. It is 64.8 along a, 72.2 along b and 116 along c. The mean free path, weighted by the current, is 11.7 nm.", "Carriers, in PBEsol: those of each spin have a plasma energy of 0.90 eV and 0.15 states per eV per atom, with λ = 0.14 and λ_tr = 0.14. λ_tr counts each collision by how much it turns the current.", "The two spins conduct alike along every direction, so the current isn't polarised.", "By Drude's formula, the resistivity is scaled from the plasma energies on the Fermi surface's mesh to the converged ones. On half as many points along each axis of that mesh, it differs by up to 6%. For a spin that carries much of the current, the density of states on the mesh for the Fermi surface is 4% above the converged one, so λ is probably about as much too high. The phonons' own mesh wasn't refined. The phonons were calculated directly at none of the wavevectors that would double the magnetic cell, so an instability there could be missed.", "The remaining notes are on the crystal's structure and ground state.", "The ground state's bands, in r²SCAN, touch or overlap only slightly, and that functional can close a real gap."], "on_the_method": {"known_error": "It leaves out magnons and disorder of the spins, and in our tests it gave 0.24 to 0.79 times the measured resistivities of seven magnets that are ordered at 300 K, and Fe's current a polarisation of 21%, against 77% measured in a film (arXiv:2412.20531). Those runs had passed the checks that this one failed."}}, "run_times": {"this_property": ["PBEsol single point (12 atoms, 63 k-points, spin-polarised): 13 s on 4 vCPUs (Intel Xeon).", "PBEsol single point (12 atoms, 512 k-points, spin-polarised): 19 s on 16 vCPUs (Intel Xeon).", "PBEsol relaxation (12 atoms, 192 k-points, spin-polarised, 6 steps): 17 s on 16 vCPUs (Intel Xeon).", "PBEsol DFPT electron–phonon coupling with its ground state and Boltzmann resistivity (12 atoms, 243 k-points, 9-point q-mesh, 4,608-point fine k- and q-mesh, spin-polarised): 49 min on 60 vCPUs (Intel Xeon).", "Together these used 49 vCPU-hours."]}}